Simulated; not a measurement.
{"material": "Pm-3m LaAlO₃(110), distorted by relaxation, on P4₂/mnm RuO₂(100)", "what": "A dielectric film's permittivity, and the inverse capacitance of its ideal interface, calculated in r²SCAN+rVV10", "check_against_measurements": "The interface capacitance from this method failed its check against measurements, so it is only an ideal, abrupt interface's and shouldn't be taken for a real device's. On six measured capacitors it did worse than guessing, being about 60 m²/F too low for two of amorphous Al₂O₃, for which sapphire stood in, and from 7 too low to 9 too high for the others. The permittivities were far better than guessing, but also missed the bars that were set beforehand: the static one through a few crystals with soft modes, and the electronic one narrowly.", "cell": {"method": "Both lattices are from r²SCAN+rVV10 in VASP, and the electrode is strained to fit the film. This is the pair's smallest fit, whose faces needn't be those that would grow. The learned potential PET-MAD, with D3's dispersion, relaxed 32 placings and chose the endings and how the two lie. r²SCAN+rVV10 in our DFT code then relaxed the stack to 0.01 eV/Å, within any symmetry that it nearly had, and with the electrode's last 3 Å held where that potential left it. The DFT runs have no spin. It wasn't searched for unstable modes, and nothing tests whether the two would react.", "film": {"bulk_lattice_lengths_A": [3.775, 3.775, 3.775], "atoms": 80, "thickness_between_outer_atoms_A": 20.9, "plane_at_the_interface_before_relaxing": "2 O"}, "electrode": {"bulk_lattice_lengths_A": [4.469, 4.469, 3.11], "atoms": 54, "thickness_between_outer_atoms_A": 13.5, "plane_at_the_interface_before_relaxing": "3 O", "strain_in_the_plane": "−0.9% and −2.5%"}, "shortest_distance_across": "1.93 Å, from the electrode's O to the film's Al"}, "warnings": ["Some of these results are doubtful; see the notes after them."], "definitions": "The permittivity is along the film's normal. For a film of thickness t, 1/C per area is t/(ε ε₀) plus this one interface's inverse capacitance, and a capacitor's other interface adds its own. t counts from where the film would begin if all its atoms had the density of its middle, and each Å by which that plane is moved into the film adds 11.29/ε m²/F. A negative value only means that the film acts thinner than t. The added oxide thickness is the same quantity in Å of SiO₂. The electrode's imperfect screening is included. A small part of that, the Fermi level's rise within its bands, was worked out from its levels outside the program. Here t counts from 0.27 Å above the electrode's highest atom. Our DFT code's own output counts t from the input's dielectric_boundary, midway between the two sides, and lacks that small part, so it prints another value.", "with_relaxed_ions": {"method": "r²SCAN+rVV10, on 5×4 k-points with 0.15 eV of Gaussian smearing. A charged sheet over the film draws in 3×10¹² electrons per cm², and the values come from a straight line through the potential's change in the film. The ions relax in its field, at 0 K, with the film free along its normal and in shear but clamped in its plane. Constant forces cancel those that the first relaxation left.", "program": "Our DFT code (PAW, 500 eV)", "known_error": "The permittivity was a median of 4% from measurements at room temperature, on 39 crystals, but four of the five measured above 30 came out 18 to 110% too high. The inverse capacitance failed its check, and in trials on about 40 stacks a thicker film, a tighter relaxation or an electrode's finer k-mesh moved it by up to 0.8 m²/F, but for one that then fell into another structure.", "warnings": ["Some of these results are doubtful; see the notes after them."], "why_null": "The film is too thin or uneven for one permittivity, which varies by 3% in its middle.", "errors_from_the_lines_bend_and_any_leak_alone": {"permittivity": 0.8, "inverse_capacitance_m2_per_F": 0.1}, "static_permittivity": null, "inverse_interface_capacitance_m2_per_F": 1.2, "added_oxide_thickness_A": 0.4, "notes_on_the_results": {"warnings": ["The gate stack's results may be inaccurate because the permittivity varies by 3.1% near the middle of the film. Use a thicker film of one material."]}}, "with_frozen_ions": {"method": "r²SCAN+rVV10, on 5×4 k-points with 0.15 eV of Gaussian smearing. A charged sheet over the film draws in 3×10¹² electrons per cm², and the values come from a straight line through the potential's change in the film. The ions are frozen.", "program": "Our DFT code (PAW, 500 eV)", "known_error": "The permittivity was 5% too high on average, against 36 measured crystals. This inverse capacitance wasn't compared with measurements. A k-mesh twice as fine moved it by up to 0.3 m²/F on ten electrodes. VASP repeated it within 0.5 on five of the six stacks that had a value in both codes.", "errors_from_the_lines_bend_and_any_leak_alone": {"permittivity": 0.004, "inverse_capacitance_m2_per_F": 0.02}, "electronic_permittivity": 4.46, "inverse_interface_capacitance_m2_per_F": 1.4, "added_oxide_thickness_A": 0.5}, "bulk_crystal": {"method": "The dielectric response of the film's bulk crystal in r²SCAN+rVV10, along the film's normal, at 0 K and in a fixed cell", "program": "our DFT code", "known_error": "Against measurements, the electronic value was 5% too high on average (41 crystals). The static one was a median of 5% off (43), but up to 60% too high where a mode is soft, and over three times too high in rutile.", "pressure_at_this_lattice_GPa": 0.5, "static_permittivity": 29.5, "electronic_permittivity": 4.48}, "structure": {"about": "As relaxed above. The first 80 atoms are the film's.", "cell_in_the_plane_A": [[0.0, 5.338], [-7.55, 0.0]], "symbols": "O La Al O O O La Al O O O La Al O O O La Al O O O La Al O O O La Al O O O La Al O O O La Al O O O La Al O O O La Al O O O La Al O O O La Al O O O La Al O O O La Al O O O La Al O O O La Al O O O Ru O O Ru O O Ru O O Ru O O Ru O O Ru O O Ru O O Ru O O Ru O O Ru O O Ru O O Ru O O Ru O O Ru O O Ru O O Ru O O Ru O O Ru O", "positions_A": "-1.88 1.70 40.84; -3.75 2.67 39.90; -1.83 0.22 39.76; -3.75 5.30 39.84; -1.83 4.01 38.63; -1.74 1.29 38.32; -3.74 5.38 37.16; -1.87 2.72 37.15; -3.75 2.67 37.28; -1.92 1.43 35.75; -1.99 4.09 35.85; -3.75 2.72 34.47; -1.86 5.40 34.46; -3.75 5.42 34.33; -1.80 4.05 33.12; -1.73 1.38 33.12; -3.75 0.04 31.79; -1.87 2.70 31.78; -3.75 2.66 31.93; -1.95 1.33 30.48; -1.99 4.00 30.41; -3.75 2.70 29.11; -1.86 0.04 29.10; -3.75 0.05 28.95; -1.78 4.09 27.71; -1.74 1.42 27.83; -3.75 0.03 26.43; -1.87 2.69 26.43; -3.75 2.68 26.59; -1.98 1.28 25.17; -1.98 3.96 25.00; -3.76 2.70 23.76; -1.85 0.03 23.75; -3.75 0.04 23.58; -1.69 4.10 22.27; -1.66 1.46 22.52; -3.73 5.32 21.10; -1.90 2.63 21.06; -3.76 2.71 21.43; -2.09 1.12 19.99; -5.63 1.69 40.82; -7.53 2.68 39.91; -5.67 0.21 39.75; -7.53 5.22 40.01; -5.67 3.98 38.67; -5.75 1.26 38.28; 0.02 5.34 37.11; -5.63 2.73 37.15; -7.52 2.80 37.04; -5.58 1.49 35.69; -5.51 4.15 35.91; 0.02 2.69 34.46; -5.64 5.39 34.46; 0.03 5.33 34.60; -5.71 3.97 33.21; -5.77 1.29 33.04; 0.02 0.03 31.78; -5.64 2.70 31.79; 0.02 2.75 31.64; -5.56 1.44 30.37; -5.51 4.11 30.52; 0.02 2.70 29.11; -5.64 0.03 29.10; 0.02 0.00 29.26; -5.73 3.96 27.84; -5.76 1.29 27.68; 0.02 0.03 26.43; -5.64 2.70 26.43; 0.03 2.71 26.28; -5.54 1.44 24.98; -5.51 4.11 25.16; -7.50 2.71 23.77; -5.65 5.35 23.72; -7.52 0.02 23.94; -5.84 3.93 22.48; -5.82 1.29 22.20; 0.01 0.03 21.11; -5.58 2.72 20.90; 0.01 2.75 20.50; -5.37 4.26 19.91; -7.31 2.31 6.00; -0.67 0.93 6.92; -6.40 1.02 7.76; -1.38 1.92 8.36; -0.63 3.54 9.21; -7.44 5.16 10.06; -7.44 2.49 10.65; -0.64 0.88 11.51; -6.41 1.04 12.35; -1.38 1.93 12.94; -0.64 3.54 13.79; -7.44 5.15 14.63; -7.44 2.47 15.21; -0.61 0.84 16.05; -6.36 1.02 16.88; -1.33 1.88 17.48; -0.73 3.51 18.36; -7.54 5.20 18.85; -2.28 0.53 6.00; -3.19 4.49 6.92; -1.36 4.58 7.76; -3.89 0.14 8.36; -3.15 1.76 9.21; -2.41 3.38 10.06; -2.41 0.72 10.65; -3.15 4.44 11.51; -1.38 4.60 12.35; -3.89 0.15 12.94; -3.15 1.78 13.79; -2.43 3.39 14.65; -2.41 0.72 15.23; -3.17 4.46 16.12; -1.40 4.54 16.88; -3.85 0.21 17.63; -3.05 1.91 18.42; -2.37 3.61 19.47; -4.79 4.09 6.00; -5.71 2.71 6.92; -3.88 2.80 7.76; -6.41 3.70 8.36; -5.66 5.32 9.21; -4.92 1.60 10.06; -4.92 4.28 10.65; -5.67 2.66 11.51; -3.89 2.82 12.35; -6.41 3.70 12.94; -5.66 5.33 13.78; -4.91 1.62 14.63; -4.93 4.31 15.25; -5.66 2.65 16.08; -3.91 2.86 16.97; -6.45 3.69 17.49; -5.70 5.32 18.31; -4.92 1.56 19.38"}, "notes_on_the_results": {"warnings": ["In the film's middle, bonds have changed by 0.07 Å rms and the spacing by +0.4%. So it is no longer quite the named crystal.", "At the interface, 1 O of the film's atoms lost at least half of their bonds within it."]}, "run_times": ["structure search with the learned potential PET-MAD and D3 (134 atoms): 422 s on 16 vCPUs (AMD EPYC).", "r²SCAN+rVV10 relaxation of the stack in our DFT code (134 atoms): 1,572 s on 16 vCPUs (Intel Xeon).", "r²SCAN+rVV10 gating of the stack with frozen ions in our DFT code (134 atoms): 861 s on 16 vCPUs (AMD EPYC).", "r²SCAN+rVV10 gating of the stack with relaxed ions in our DFT code (134 atoms): 3,482 s on 32 vCPUs (AMD EPYC).", "r²SCAN+rVV10 dielectric response of the bulk crystal in our DFT code (5 atoms): 20 s on 16 vCPUs (AMD EPYC)."]}